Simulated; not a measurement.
{"formula": "Fe3Al2Ge3", "space_group": "P-1", "property": "orbital make-up of the electronic states", "method": {"name": "r²SCAN, with Löwdin's projections of the states", "program": "our DFT code", "known_error": "In our tests on 61 crystals, our DFT code and VASP agreed within 0.05 eV on a centre and 1 point on a share nine times in ten, but another choice of orbitals often changes a share by 10 to 60% of itself, and typically moves a centre by 0.1 eV, or by 0.3 for an early metal's d and 0.7 for a metal's p."}, "notes": ["Our DFT code projects the states on free atoms' orbitals, made orthogonal by Löwdin's method, and our own script averages over energy, so counts and shares are approximate.", "A shell's centre is the mean energy of the middle 80% of its filled states, over all its element's atoms, and its marks are the means around their 10% and 90% points. Its count includes its share of the bonds, so a formally empty shell has one too.", "Energies are from the Fermi level, and states are counted down to −12 eV, or −17 for Al 3p, Ge 4s and Ge 4p. A shell may have gaps between its marks, so its centre is a mean and needn't be a level. Weight in a distant band can pull a mark far out, and the centre too.", "Densities of states are of both spins, and are converged to about 5%, except beside narrow peaks and in dips. Those at the Fermi level are averaged over about 0.1 eV, so beside a steep edge they take in its tail.", "The rest of the states lies in shells that aren't named, such as most elements' outer s, or in no orbital, as between the atoms. Most metals' empty p shells aren't projected on, so their neighbours' counts and shares take in part of that weight.", "The remaining notes are on the crystal's structure and ground state.", "r²SCAN puts the magnetic metals Cr, Fe and Co too low in energy beside many of their compounds, so one that has been made can seem unstable, most of all where that element is among its competing phases.", "r²SCAN can give a metal moments that are too large, or that the real one lacks, and can choose the wrong order."], "caution": "The crystal's structure or ground state is in some doubt; see the notes after the results.", "structure": {"cell": {"a": 4.775, "b": 6.446, "c": 7.726, "alpha": 101.56, "beta": 106.86, "gamma": 100.73}, "sites": [["Fe", "2i", 0.0368, 0.2989, 0.415], ["Fe", "2i", 0.1335, 0.3215, 0.0524], ["Fe", "2i", 0.3586, 0.0198, 0.2275], ["Al", "2i", 0.0533, 0.6412, 0.2671], ["Al", "2i", 0.4084, 0.6708, 0.0491], ["Ge", "2i", 0.1821, 0.9779, 0.8848], ["Ge", "2i", 0.2745, 0.0406, 0.529], ["Ge", "2i", 0.4574, 0.5891, 0.6586]], "relaxed_in": "r²SCAN", "starting_structure": "a guess, made by putting other elements into another crystal's structure, and relaxing or resizing it with learned potentials"}, "values": {"filled_shells": {"Fe 3d": {"electrons_per_atom": 7.1, "centre_eV": -2.16, "lower_mark_eV": -4.3, "upper_mark_eV": -0.7}, "Al 3p": {"electrons_per_atom": 2.1, "centre_eV": -4.72, "lower_mark_eV": -10.5, "upper_mark_eV": -1.3}, "Ge 4s": {"electrons_per_atom": 1.4, "centre_eV": -9.26, "lower_mark_eV": -12.4, "upper_mark_eV": -4.0}, "Ge 4p": {"electrons_per_atom": 2.8, "centre_eV": -4.4, "lower_mark_eV": -9.0, "upper_mark_eV": -1.5}}, "states_at_the_fermi_level_per_eV_per_atom": 0.084, "mean_states_per_eV_per_atom_in_ranges_from_the_fermi_level": {"−1.5 to 0 eV": 0.76, "−0.3 to 0 eV": 0.17, "0 to 0.3 eV": 0.14, "0 to 1.5 eV": 0.47}, "shares_at_the_fermi_level_percent": {"Fe 3d": 67, "Ge 4p": 16, "Al 3p": 10, "Ge 4s": 2, "the rest": 6}, "states_at_the_fermi_level_per_eV_per_atom_of_its_element": {"Fe 3d": 0.15, "Al 3p": 0.033, "Ge 4s": 0.004, "Ge 4p": 0.035}}, "ground_state": {"method": "r²SCAN", "program": "our DFT code", "energy_above_hull_meV_per_atom": 111, "magnetic_order": "antiferromagnetic"}, "notes_on_the_results": {"notes": ["Within 1.5 eV of the Fermi level the density of states, per eV and atom and averaged over about 0.1 eV, is highest (1.28) at −1.10 eV. Within 1.5 eV of the Fermi level it is lowest (0.083) at +0.05 eV.", "The remaining notes are on the crystal's structure and ground state.", "Against the structure on which the magnetic orders were first compared, the lowest one's relaxation strains the crystal by up to 1.4% and shifts atoms by up to 0.04 Å."]}, "run_times": {"this_property": ["Our DFT code, r²SCAN single point with density of states (32 atoms, 120 k-points, 900-point k-mesh for the density of states, spin-polarised): 6.6 min on 16 vCPUs (AMD EPYC)."]}}